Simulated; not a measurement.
{"formula": "HfGeSe3", "space_group": "Pnma", "property": "dielectric response", "method": {"name": "r²SCAN perturbation theory for the field, and r²SCAN+rVV10 finite displacements for the vibrations, at 0 K", "program": "dft", "known_error": "In our tests against measurements, in r²SCAN, electronic permittivities over 5, in transition metals' compounds, were typically 16% too high (12 crystals), and static ones under 20 in those compounds were 13% off (10, mostly measured at room temperature)."}, "notes": ["In our tests on crystals that have gaps under 1.5 eV and no Pb or Bi, the electronic permittivity was up to 40% off.", "The indices and the reflectance, at normal incidence, hold well below the gap and above the vibrations, and the polarisability is by Clausius and Mossotti's relation. A single permittivity is a mean over directions, and the single index and the reflectance follow from the mean electronic permittivity. The principal indices are listed lowest first, and the birefringence is their spread.", "Tensors have x along a and y in the plane of a and b, and a Born tensor is that of the atom at its site's listed position, with a row for each direction of the field. An element's sites are numbered in the structure's order.", "The listed frequencies are harmonic, at Γ and transverse, with each degenerate set given once. Stability away from Γ wasn't calculated.", "The values leave out spin–orbit coupling."], "caution": "Some of these results are doubtful; see the notes after them.", "structure": {"cell": {"a": 9.714, "b": 3.744, "c": 14.292}, "sites": [["Hf", "4c", 0.1556, 0.25, 0.0486], ["Ge", "4c", 0.0695, 0.25, 0.6546], ["Se", "4c", 0.0158, 0.25, 0.8875], ["Se", "4c", 0.1714, 0.25, 0.4872], ["Se", "4c", 0.2746, 0.25, 0.2151]], "relaxed_in": "r²SCAN+rVV10", "starting_structure": "a calculated one from the Alexandria database"}, "values": {"static_permittivity": 17.5, "electronic_permittivity": 8.4, "ionic_permittivity": 9.11, "refractive_index": 2.9, "principal_refractive_indices": [2.619, 2.832, 3.21], "birefringence": 0.591, "reflectance_below_the_gap": 0.237, "electronic_polarisability_Å3_per_formula_unit": 22.1, "static_permittivity_tensor": [[12.3, 0, 0], [0, 30.1, 0], [0, 0, 10.1]], "electronic_permittivity_tensor": [[8.02, 0, 0], [0, 10.3, 0], [0, 0, 6.86]], "born_charges_e": [{"site": "Hf", "mean": 4.61, "tensor": [[4.68, 0, 1.23], [0, 6.82, 0], [1.29, 0, 2.33]]}, {"site": "Ge", "mean": 1.9, "tensor": [[1.21, 0, 0.03], [0, 2.5, 0], [-0.11, 0, 1.98]]}, {"site": "Se1", "mean": -2.55, "tensor": [[-2.47, 0, -0.33], [0, -3.39, 0], [-0.64, 0, -1.78]]}, {"site": "Se2", "mean": -2.23, "tensor": [[-1.96, 0, -0.27], [0, -3.48, 0], [0.4, 0, -1.25]]}, {"site": "Se3", "mean": -1.73, "tensor": [[-1.45, 0, -0.7], [0, -2.44, 0], [-0.18, 0, -1.28]]}], "infrared_active_frequencies_cm-1": [23, 33, 41, 49, 64, 106, 107, 118, 148, 158, 159, 171, 172, 173, 179, 188, 200, 201, 218, 223, 234, 240], "permittivity_that_each_adds": [0.0, 0.0, 0.46, 0.14, 1.27, 0.1, 0.0, 4.53, 0.08, 0.04, 0.25, 0.72, 0.0, 0.14, 1.08, 0.05, 0.0, 0.04, 0.11, 0.0, 0.09, 0.01], "other_optical_frequencies_cm-1": [23, 32, 35, 47, 50, 52, 55, 62, 68, 68, 69, 76, 113, 116, 117, 121, 122, 148, 153, 154, 157, 161, 171, 172, 172, 172, 172, 193, 199, 202, 205, 214, 219, 232, 235], "highest_polar_longitudinal_frequency_cm-1": 242}, "ground_state": {"method": "r²SCAN+rVV10", "program": "dft", "energy_above_hull_meV_per_atom": 14, "magnetic_order": "none"}, "notes_on_the_results": {"notes": ["The least direct gap is only 0.98 eV in r²SCAN+rVV10, whose gaps are usually too narrow, so the electronic permittivity and the figures that grow with it may be too large. In our tests r²SCAN's ε∞ was 7% above measurement in GaAs, but 29% in Cu₂O, whose band edge has d states.", "Of the 9.11 that the ions add to the mean permittivity, 4.53 comes from the vibration at 118 cm⁻¹ (kinetic energy 70% Se and 27% Hf), 1.27 from that at 64 cm⁻¹ (36% Hf, 36% Ge and 28% Se) and 1.08 from that at 179 cm⁻¹ (61% Se and 31% Hf). The lowest vibration that adds 0.1 or more is at 41 cm⁻¹ (46% Se, 33% Ge and 20% Hf), and adds 0.46. The polar vibrations' mean frequency, weighted by what each adds and taken over inverse squares, is 93 cm⁻¹.", "The lowest optical vibration's kinetic energy is 47% Se, 34% Hf and 19% Ge, and the highest one's 51% Se, 28% Ge and 21% Hf.", "The structure's symmetry forbids piezoelectricity.", "The remaining notes are on the crystal's structure and ground state.", "At its size, the gap in r²SCAN+rVV10 is typically 20 to 40% too narrow, by our tests, and can be under half the real one."]}, "run_times": {"this_property": ["r²SCAN+rVV10 finite-difference Γ-point phonons with their ground state (20 atoms, 60 k-points): 3.9 min on 16 vCPUs (AMD EPYC).", "r²SCAN DFPT permittivity and Born charges with their ground state (20 atoms, 60 k-points, 360-point k-mesh for the density and further k-points of its own for the field's response): 17 s on one H100 GPU.", "Together these used 62 vCPU-minutes and 17 s of an H100."]}}